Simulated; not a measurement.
{"formula": "CuS", "space_group": "P6_3/mmc", "property": "relaxed structure and ground state", "method": {"name": "RPBE", "program": "dft", "in_general": "The crystal is relaxed with density functional theory in a plane-wave PAW code, using RPBE, a GGA functional, with spin. DFT starts from a learned potential's guess (PET-MAD or PET-OMat) where that lies near the starting structure, and from the starting structure too where the guess goes far. A few collinear magnetic orders are tried wherever a moment survives, and the relaxation keeps the starting symmetry unless such an order lowers it. All this is at 0 K, for perfectly ordered crystals, without zero-point energy, spin–orbit coupling, a Hubbard U or long-range dispersion forces."}, "values": {"volume_Å3_per_atom": 17.93, "density_g_per_cm3": 4.43, "formation_energy_eV_per_atom": -0.144, "band_gap_eV": 0.0, "magnetic_order": "none"}, "structure": {"cell": {"a": 3.853, "c": 16.732}, "sites": [["Cu", "2c", "1/3", "2/3", 0.25], ["Cu", "4f", "1/3", "2/3", 0.6068], ["S", "2d", "1/3", "2/3", 0.75], ["S", "4e", 0, 0, 0.0637]], "relaxed_in": "RPBE", "starting_structure": "a measured one from the Crystallography Open Database", "before_relaxation": {"space_group": "P6_3/mmc", "cell": {"a": 3.796, "c": 16.382}, "sites": [["Cu", "2c", "1/3", "2/3", 0.25], ["Cu", "4f", "1/3", "2/3", 0.6072], ["S", "2d", "1/3", "2/3", 0.75], ["S", "4e", 0, 0, 0.0637]]}}, "measured": ["Measured at an unlisted temperature: a = 3.796 Å and c = 16.382 Å (Ohmasa et al., Mineralogical Journal, 1977; COD 9009723). The relaxed volume is 5.2% larger. In the measured cell, the relaxed fractional coordinates put every atom within 0.01 Å of its measured place."], "notes_on_the_results": {"notes": ["Relaxed CuS: space group P6_3/mmc, 12 atoms in the primitive cell, 17.93 Å³ per atom, 4.43 g/cm³", "Neighbours: Cu1 has 3 S at 2.22 Å [CuS₃ trigonal plane]. Cu2 has 4 S (3 at 2.34 and 1 at 2.40 Å) [CuS₄ tetrahedron]. S1 has 5 Cu (3 at 2.22 and 2 at 2.40 Å). S2 has 1 S at 2.13 Å and 3 Cu at 2.34 Å. The shortest Cu–Cu distance is 3.27 Å.", "Formation energy: −0.144 eV per atom, from fcc Cu (space group Fm-3m) and orthorhombic S₈ (space group Fddd).", "Magnetism: no moments. No lower state came from starting with parallel spins.", "Band gap (RPBE): none, so it is a metal. The density of states at the Fermi level, averaged over about 0.1 eV, is 0.32 per eV per atom."]}, "run_times": {"this_calculation": ["RPBE single point, 5 runs (12 atoms): from 6 s (243 k-points, light settings) to 18 s (243 k-points, spin-polarised, light settings) on 4 vCPUs, summing to 57 s.", "RPBE relaxation (12 atoms, 300 k-points, 6 steps): 27 s on 4 vCPUs (AMD EPYC).", "RPBE single point with band energies (12 atoms, 300 k-points, bands at 114 k-points): 15 s on 4 vCPUs (AMD EPYC).", "Together these used 6.6 vCPU-minutes."]}}